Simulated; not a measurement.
{"kind": "the pinning of a ferroelectric domain wall by a point defect", "material": "ZnO", "phase": "wurtzite (P6₃mc), whose non-polar parent has flat hexagonal layers. That phase is assumed, and needn't be the stable one, nor switch in practice", "condition": "on its own relaxed lattice", "wall": "180° wall on (21-30), an IDB* with a kink every 2½ cells, whose step moves those kinks", "defect": "Hf in place of Zn, with a charge of +2", "site": "at (0.333, 0.667, 0) of the non-polar parent's cell", "method": "Plane-wave PAW DFT at 0 K, with no applied field and no zero-point energy, in our DFT code, whose builds are named with the runs below. The main method is r²SCAN+rVV10, on whose forces the structures were relaxed. The periodic cell has 216 sites and two walls, and is 29 Å long. Its vectors are held at the clean cell's, midway through a step. The defect repeats every 8.5 Å along the wall, one to 89 Å², and every energy is for that area. A uniform background balances its charge, with no correction. Its images make a charged sheet, whose field can attract a wall that is more polarisable than a domain. One wall was put at 8 places, 1.1 Å apart. At each, the defect began on its own site, wherever the switching had carried that, and its diffusion wasn't searched. Deep in a domain the defect lies 8.8 Å or more from either wall. Each time DFT relaxed it, the learned potential PET-MAD then relaxed 11 shaken copies, and DFT tried the lowest other forms that it found, and those from the wall's other places, if any. A wall's stated distance leaves out any slide or lean of under a fifth of a step. At its lowest place, the host's moves and any empty site count from a clean cell whose wall lies only about there, which can shift them by 0.1 Å or more. A climbing elastic band joins each place to the next. It began on the clean wall's path, and on another too where PET-MAD found a lower one from other orders of the moving rows. The values in r²SCAN, PBEsol, LDA and HSE06 are single points on the main method's structures, stretched to each one's own lattice, which tend to agree better than separate relaxations would. Our DFT code's energies are on a shifted 2×2×1 k-mesh, at a cutoff of 540 eV (510 in HSE06). Its search for lower electronic states was on for each of those points, which were closed shells, without spin.", "numerical_checks": "For 55 cases in AlN, GaN and ZnO, a cell of 1.5 or 2 times the area, with longer columns, changed 54 bindings by 0.012 eV on average (7% of their mean size, and 0.15 eV at most, though some under 0.04 eV rose by half or more), and one by 0.22 eV, or 46% (GaN's N vacancy with a charge of +3, which took another form in the wider cell). But the barrier through the defect, less the clean wall's, fell in 46 of the 47 that have one, on average by about 100% of its mean size, and in nine enough to change its sign. For three defects in PbTiO₃, at 2.25 times the area, those two changes were 27% and 87%. For six at HfO₂'s Pbca wall, at twice the area, they were 7% and 104%, and for a charged vacancy the second changed sign. At another of HfO₂'s (010) walls three bindings fell by 8 to 38%, most for a charged vacancy that had held the wall partway through a step. So barriers, and such bindings, hold only for the cell that is named. Other walls of fluorites, and the niobates, hadn't been compared so. In 16 cases VASP's bindings on the same structures differed by 4% on average. Three times as many shaken copies changed none of 15 defects in AlN, HfO₂ and PbTiO₃ by over 1 meV, but shakes can miss a lower form altogether. Only fluorites can have had such starts, and the method says if they did. ", "series": ["The 180° wall on (21-30), an IDB* with a kink every 2½ cells, whose step moves those kinks, in ZnO, on its own relaxed lattice, with a defect at (0.333, 0.667, 0) of the non-polar parent's cell, in a supercell of 216 sites, changing the defect"], "lab_check": "No measured barrier or binding energy was found, nor any directly measured wall energy, so those are unchecked. The main method met five of six marks on walls' structure and gap, which were set beforehand. At GaN's (10-10) wall one domain's Ga layers lie 7.5 pm along c from the other's N layers, against a measured 8 ± 1 (7% less), and the wall expands by 4.7 pm, against 0 ± 4, which is the miss (1.7% of the planes' spacing; Labat et al., doi:10.1021/acsnano.5b03857). That plane is lower than (11-20), as is seen. The gap there is unchanged within 0.4%, where luminescence suggests a fall of 0.55% (arXiv:1607.04036). That met its mark only barely, so small changes of a gap shouldn't be trusted. In GaN with 31% Sc, the steps between facing columns are 2% larger for the metals, and 15% smaller for N, than those imaged in a film that its authors modelled at that share (arXiv:2312.08645).", "frame": "The wall lies in the xy plane, with the domain A above it and B below, and a step moves it upwards, so that B grows. From the non-polar parent, A's cations are shifted against its anions towards +x, and B's towards −x, and at a 90° wall both towards +z as well. A row is a line of atoms along x.", "meanings": "The binding energy is how far the lowest of the wall's places lies below the defect deep in the domain that it prefers. It's about zero or negative for a defect that repels the wall. The highest climb is the largest rise from any place to a later one as the wall passes, where steps beyond those calculated are taken to have the clean barrier.", "binding_energy_eV": {"r²SCAN+rVV10": 0.301, "r²SCAN": 0.289, "PBEsol": 0.288, "LDA": 0.306, "HSE06": 0.3}, "energy_deep_in_B_less_that_deep_in_A_eV": {"r²SCAN+rVV10": -0.001, "r²SCAN": 0.0, "PBEsol": 0.001, "LDA": 0.001, "HSE06": 0.001}, "clean_wall's_barrier_eV": {"r²SCAN+rVV10": 0.491, "r²SCAN": 0.486, "PBEsol": 0.482, "LDA": 0.524, "HSE06": 0.486}, "barrier_of_the_step_through_the_defect_upwards_and_downwards_eV": {"r²SCAN+rVV10": [0.09, 0.088], "r²SCAN": [0.101, 0.099], "PBEsol": [0.103, 0.101], "LDA": [0.105, 0.103], "HSE06": [0.124, 0.123]}, "highest_climb_to_pass_the_defect_upwards_and_downwards_eV": {"r²SCAN+rVV10": [0.792, 0.794], "r²SCAN": [0.776, 0.776], "PBEsol": [0.771, 0.77], "LDA": [0.831, 0.83], "HSE06": [0.786, 0.795]}, "agreement": "The methods agree on the sign of the defect's binding energy to the wall, and span 6% of the largest value. The methods agree on the sign of the barrier of the step through the defect, as the mean of its two directions, less the clean wall's, and span 14% of the largest value. The methods agree on the sign of the highest climb to pass the defect, in the harder direction, less the clean wall's barrier, and span 6% of the largest value.", "as_the_wall_passes": {"states": ["defect deep in A", "wall 3.5 Å below the defect", "top of band 1", "wall 2.5 Å below the defect", "top of band 2", "wall 1.1 Å below the defect", "top of band 3", "wall 0.1 Å below the defect", "top of band 4", "wall 0.4 Å above the defect", "top of band 5", "wall 1.8 Å above the defect", "top of band 6", "wall 2.8 Å above the defect", "top of band 7", "wall 3.9 Å above the defect", "defect deep in B"], "energies_eV": {"r²SCAN+rVV10": [0.0, 0.051, 0.493, -0.009, 0.265, -0.225, 0.222, -0.301, -0.211, -0.299, 0.168, -0.107, 0.412, -0.029, 0.471, 0.027, -0.001], "r²SCAN": [0.0, 0.049, 0.487, -0.01, 0.262, -0.22, 0.228, -0.289, -0.188, -0.287, 0.173, -0.106, 0.408, -0.03, 0.465, 0.025, 0.0], "PBEsol": [0.0, 0.043, 0.475, -0.013, 0.253, -0.221, 0.218, -0.288, -0.185, -0.286, 0.166, -0.104, 0.398, -0.032, 0.455, 0.021, 0.001], "LDA": [0.0, 0.049, 0.518, -0.009, 0.283, -0.234, 0.243, -0.306, -0.201, -0.304, 0.19, -0.103, 0.44, -0.029, 0.497, 0.025, 0.001], "HSE06": [0.0, 0.048, 0.495, -0.005, 0.244, -0.244, 0.217, -0.3, -0.176, -0.298, 0.171, -0.099, 0.418, -0.026, 0.47, 0.025, 0.001]}}, "in_r²SCAN+rVV10": {"clean_wall_energy_mJ_per_m2": 209, "single_domain": {"lattice_Å": {"a": 3.226, "c": 5.195}, "change_of_polarisation_as_the_wall_passes_by_Berry_phases_µC_per_cm2": 170.3}, "deep_in_A": {"Hf in place of Zn": {"distances_to_the_nearest_counter_ions_Å": [1.96, 1.96, 1.97, 1.97, 3.01], "Bader_charge": 2.56}, "furthest_move_of_a_host_atom": "O, by 0.22 Å"}, "deep_in_B": {"Hf in place of Zn": {"distances_to_the_nearest_counter_ions_Å": [1.96, 1.96, 1.97, 1.97, 3.0], "Bader_charge": 2.56}, "furthest_move_of_a_host_atom": "O, by 0.22 Å"}, "at_the_lowest_of_the_wall's_places": {"Hf in place of Zn": {"distances_to_the_nearest_counter_ions_Å": [1.97, 1.99, 1.99, 2.11, 2.18], "Bader_charge": 2.62}, "furthest_move_of_a_host_atom": "O, by 0.71 Å"}}, "from_the_last_filled_level_to_the_first_empty_one_on_the_k-mesh_deep_in_A_deep_in_B_and_at_the_lowest_place_eV": {"about": "The charged sheet bends the bands across this cell, which can narrow these by 1 eV or more, and in a squat cell its images can widen them. So they're neither the crystal's gap nor a lone defect's level.", "r²SCAN+rVV10": [1.42, 1.42, 1.36], "HSE06": [2.5, 2.5, 2.43], "with_the_walls_and_no_defect": {"r²SCAN+rVV10": 2.1, "HSE06": 3.34}}, "structure_in_r²SCAN+rVV10": {"about": "The atoms within 3.9 Å of the defect at the lowest of the wall's places, in Å from it.", "atoms": ["Hf 0.000 0.000 0.000", "O -0.178 1.919 0.390", "O -0.237 -1.276 1.507", "O 0.188 -0.614 -1.883", "O 2.108 -0.018 0.062", "O -2.175 -0.044 -0.086", "Zn 2.266 -0.639 -1.879", "Zn -2.322 -1.307 1.483", "Zn -2.423 1.870 0.371", "Zn 0.355 2.468 2.255", "Zn 0.330 -3.147 1.158", "Zn -0.399 -2.502 -2.245", "Zn 2.840 1.819 0.413", "Zn -0.354 3.170 -1.183", "Zn 0.362 -0.624 3.349", "Zn -0.403 0.659 -3.358", "Zn 2.883 -1.266 1.477", "Zn -2.907 -0.631 -1.877", "O 0.245 -3.589 -0.750", "O -0.316 1.189 3.539", "O 0.254 2.431 -2.856"]}, "run_times": ["r²SCAN+rVV10 relaxation of the unit cell in our DFT code, with starts or steps proposed by the learned potential PET-MAD, and its Berry phases (4 atoms): 22 s on 8 vCPUs (AMD EPYC).", "r²SCAN+rVV10 relaxations and elastic bands of a clean wall in our DFT code, with starts or steps proposed by the learned potential PET-MAD (108 atoms): 1,025 s on 8 vCPUs (AMD EPYC).", "r²SCAN+rVV10 single points in our DFT code, with a search for lower electronic states (108 atoms): 145 s on 8 vCPUs (AMD EPYC).", "r²SCAN+rVV10 relaxations and elastic bands of the clean wall in the defect's cell, in our DFT code, with starts or steps proposed by the learned potential PET-MAD (216 atoms): 2,469 s on 32 vCPUs (AMD EPYC).", "r²SCAN+rVV10 relaxations of the defect with the wall at one place, in our DFT code, with starts or steps proposed by the learned potential PET-MAD, 10 runs (216 atoms): 177 to 589 s each on 16 vCPUs (AMD EPYC, Intel Xeon).", "r²SCAN+rVV10 relaxations in our DFT code, where the defect's forms at the wall's places differed, from each other's (216 atoms): 1,218 s on 16 vCPUs (AMD EPYC).", "r²SCAN+rVV10 elastic bands of one step of the wall, in our DFT code, with starts or steps proposed by the learned potential PET-MAD, 7 runs (216 atoms): 830 to 3,620 s each on 16 vCPUs (AMD EPYC, Intel Xeon).", "r²SCAN+rVV10 single points in our DFT code, with a search for lower electronic states, 2 runs (216 atoms): 410 to 2,411 s each on 16 vCPUs (AMD EPYC).", "r²SCAN relaxation of the unit cell in our DFT code, with starts or steps proposed by the learned potential PET-MAD, and its Berry phases (4 atoms): 23 s on 8 vCPUs (AMD EPYC).", "r²SCAN single points in our DFT code, with a search for lower electronic states, 2 runs (216 atoms): 437 to 3,555 s each on 16 vCPUs (AMD EPYC, Intel Xeon).", "PBEsol relaxation of the unit cell in our DFT code, with starts or steps proposed by the learned potential PET-MAD, and its Berry phases (4 atoms): 19 s on 8 vCPUs (AMD EPYC).", "PBEsol single points in our DFT code, with a search for lower electronic states, 2 runs (216 atoms): 432 to 755 s each on 16 vCPUs (AMD EPYC, Intel Xeon).", "LDA relaxation of the unit cell in our DFT code, with starts or steps proposed by the learned potential PET-MAD, and its Berry phases (4 atoms): 22 s on 8 vCPUs (AMD EPYC).", "LDA single points in our DFT code, with a search for lower electronic states, 2 runs (216 atoms): 385 to 1,161 s each on 16 vCPUs (AMD EPYC, Intel Xeon).", "HSE06 relaxation of the unit cell in our DFT code, with starts or steps proposed by the learned potential PET-MAD (4 atoms): 25 s on 8 vCPUs (AMD EPYC).", "HSE06 single points in our DFT code, with a search for lower electronic states (216 atoms): 5,694 s on 32 vCPUs (AMD EPYC).", "HSE06 single points in our DFT code, with a search for lower electronic states (216 atoms): 415 s on one H100."]}